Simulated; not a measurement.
{"formula": "CaBi3", "space_group": "P-1", "property": "plasma frequency and Fermi velocity", "method": {"name": "r²SCAN+rVV10", "program": "The DFT code and BoltzTraP2 26.3.1", "known_error": "In our tests on 28 metals, its plasma frequencies missed the measured ones by 13% in the median and were mostly too high, most of all in the magnets Fe and FeSn, at 1.7 and 2.6 times the measured."}, "notes": ["BoltzTraP2 interpolated the bands from 1226 irreducible k-points. The sums over the Fermi surface are at 300 K, without spin–orbit coupling. The plasma frequency is Drude's, unscreened. All electrons are taken to have one mean free path λ, which isn't calculated. Correlations that make electrons heavier are left out.", "The remaining notes are on the crystal's structure and ground state.", "The crystal's structure is within 0.1 Å of space group C2/m."], "caution": "The crystal's structure or ground state is in some doubt; see the notes after the results.", "values": {"plasma_frequency_eV": 3.38, "rms_fermi_velocity_1e5_m_per_s": 6.98, "resistivity_times_mean_free_path_1e-16_ohm_m2": 33.1, "lowest_plasma_frequency_eV": 1.99, "highest_plasma_frequency_eV": 4.04, "resistivity_times_mean_free_path_along_best_axis_1e-16_ohm_m2": 25.1, "resistivity_times_mean_free_path_along_worst_axis_1e-16_ohm_m2": 73.4}, "structure": {"cell": {"a": 6.393, "b": 6.621, "c": 6.624, "alpha": 80.46, "beta": 74.4, "gamma": 74.39}, "sites": [["Ca", "2i", 0.2131, 0.1612, 0.1594], ["Bi", "2i", 0.2501, 0.541, 0.5406], ["Bi", "2i", 0.269, 0.0692, 0.6564], ["Bi", "2i", 0.2698, 0.6579, 0.0689]], "relaxed_in": "r²SCAN+rVV10", "starting_structure": "a guess, made by putting other elements into another crystal's structure, and relaxing or resizing it with learned potentials"}, "ground_state": {"method": "r²SCAN+rVV10", "program": "dft", "energy_above_hull_meV_per_atom": 66, "magnetic_order": "none"}, "notes_on_the_results": {"notes": ["The plasma frequency is 4.04 eV at 24° from [1−1−1], 3.75 along [01−1] and 1.99 at 3° from [111], with a root mean square of 3.38. On their own k-mesh, these sums have 0.29 states per eV and atom at the Fermi level.", "The resistivity times λ is 25.1 × 10⁻¹⁶ Ω m² at 24° from [1−1−1], 26.9 along [01−1] and 73.4 at 3° from [111], with a harmonic mean of 33.1.", "The remaining notes are on the crystal's structure and ground state.", "Another structure of this formula, one from the Materials Project in space group Pm-3m, lies 10 meV per atom below the crystal."]}, "run_times": {"this_property": ["r²SCAN+rVV10 single point with band energies, 5 runs (8 atoms, 175 k-points): from 20 s (bands at 164 k-points) to 41 s (bands at 1,226 k-points) on 16 vCPUs (Intel Xeon), summing to 2.3 min.", "BoltzTraP2, band interpolation and Boltzmann transport, 3 runs (8 atoms, 5 bands): from 5 s (446 irreducible k-points) to 7 s (1,226 irreducible k-points) on 4 vCPUs (AMD EPYC), summing to 18 s.", "Together these used 38 vCPU-minutes."]}}